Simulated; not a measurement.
{"material": "amorphous SiO₂/largely crystalline HfO₂ with an oxide layer of 50% Al and 50% Be, at 3.6×10¹⁴ cations/cm²", "family": "thinner and thicker dipole layers between amorphous silica and largely crystalline hafnia", "design": {"dopant": "Be", "codopant": "Al", "share": 50, "cations": 4}, "added_cations_1e14_per_cm2": {"Al": 1.81, "Be": 1.81}, "method": "Learned potentials made this structure. NEP89 quenched the two films, and PET-MAD relaxed them, and then, with every mass set to 25 u, melted the middle of the stack at 5000 K, held it at 3200 K for 4.5 ps, cooled it to 1400 K in 9 ps and then to 100 K, and relaxed it. r²SCAN at 500 eV (PAW, Γ point, dipole correction) then relaxed it for up to 12 steps, towards 0.12 eV/Å. Atoms tagged 0 stayed where the potentials put them, and those tagged 2 moved as one body. The undoped stacks' and crystalline oxides' values were calculated beforehand in the DFT code, with the same PAW files. A threshold shift is the vacuum step of a blank, which is the same stack with a layer of HfO₂, less this stack's. The blank's layer has as many cations as this one. What HSE06 adds to the blank is taken from a blank with eight. No cell was tested for whether bonds still join the silica to the hafnia.", "check_against_measurements": "At this dose the method failed its check. With La, Al and Y, mean shifts from the blank were 0.165 V off, where predicting no shift gives 0.166, though the three came out in the measured order. From the stack with no layer, which wasn't the check's zero, they were 0.05 V off. The measured values were interpolated or scaled from other doses, and the other elements and quantities are unchecked at this one. Measured with Al alone, in other stacks: +40 mV for each 10¹⁴/cm² (Suarez-Segovia et al., IEEE Electron Device Letters), and +0.12 V for 0.56 nm of its oxide (Zheng et al., IEEE Transactions on Electron Devices, 2022). No measured shift was compared for Be.", "limits": "There is no silicon channel, gate metal or fixed charge, and the layer was put at the interface by hand. The potentials have no explicit long-range electrostatics. PET-MAD's energies favour large dipoles more than r²SCAN's do, so it probably exaggerates differences between layers. The slab's free faces can set its gap. The melt's height is fixed by an assumed volume for each oxide, which the added thickness mostly repeats.", "note": "This is one small glass. Its step scatters from glass to glass by 0.6 to 1.2 V, depending on the layer, so only the mean of many is a prediction. A state's shares are as the DFT code divides it among the atoms, and another division would give other shares.", "zero_of_the_shifts": "The blank only adds HfO₂ to HfO₂, which should shift nothing, yet its vacuum step lies 0.21 ± 0.05 V from that of the stack with no layer, for an unknown cause. So the zero of these shifts is unsure by about that much, and those from the blank were mostly more negative than the measured ones.", "threshold_shift_of_all_cells_V": {"mean": 0.135, "standard_error": 0.071, "cells": 126, "mean_from_the_stack_with_no_layer": 0.341}, "r2SCAN": {"vacuum_step_hafnia_less_silica_eV": -1.871, "slab_gap_eV": 4.184, "highest_filled_state_shares": {"O": 0.95, "Si": 0.02, "Hf": 0.03, "Al": 0.0, "Be": 0.0}, "lowest_empty_state_shares": {"O": 0.41, "Si": 0.01, "Hf": 0.56, "Al": 0.0, "Be": 0.02}, "threshold_shift_V": 0.003, "largest_force_left_eV_per_angstrom": 0.098, "dopants": {"Al": {"effective_coordination_number": 4.24, "oxygen_bond_angstrom": 1.826, "share_of_its_oxygens_on_Si": 0.11, "share_of_its_oxygens_on_Hf": 0.78}, "Be": {"effective_coordination_number": 2.45, "oxygen_bond_angstrom": 1.496, "share_of_its_oxygens_on_Si": 0.0, "share_of_its_oxygens_on_Hf": 0.8}}, "Si_O_Si_bridges": 44, "oxygens_on_one_Si": 8, "O_O_bonds": 0}, "structure_from_the_learned_potentials": {"cell_angstrom": [10.5, 10.5, 27.0], "elements": "O O O O Si O O Si Si Si O O Si O O O O Si Si O O O O O Si Si O Si O O O O O Si Si Si O Si Si Si Si O O O O O O Si O O O O O O O O O O Si Si Si O O Si O O Si O O O Si O O O Hf O O Hf O O O Hf O O Hf O Hf Hf O O O O Hf Hf Hf O O O Hf Hf O O O O O O O Hf Hf Hf Hf O O Hf Hf O O O O Hf O O Hf Hf O Hf O Hf O O O Hf O O O O O O Hf O O O O O Al O Be O O O Al Be O", "tags": "010010111110011101101110100110101000000001110010011010100001000001101110212112121222212221121112211222222211111112221111121121121212121222221211111111111", "positions_angstrom": [[6.782, 2.084, 7.31], [7.406, 8.107, 10.348], [2.41, 1.189, 8.108], [6.141, 0.869, 5.071], [0.8, 6.93, 11.212], [6.708, 7.78, 6.339], [3.986, 6.434, 12.381], [1.492, 2.282, 13.096], [10.032, 4.866, 9.573], [6.218, 8.638, 11.324], [2.749, 5.522, 14.805], [4.824, 8.987, 5.192], [7.979, 6.825, 6.757], [5.24, 2.285, 11.768], [4.571, 6.092, 9.795], [8.648, 5.689, 9.907], [10.348, 5.186, 7.993], [2.368, 0.48, 9.523], [8.656, 7.316, 9.7], [9.706, 1.882, 7.713], [1.149, 1.203, 10.246], [6.41, 7.879, 12.731], [0.644, 5.43, 10.618], [5.014, 4.557, 7.508], [6.439, 1.259, 11.312], [10.426, 5.354, 6.377], [1.465, 5.712, 5.925], [10.303, 1.927, 10.727], [2.151, 9.427, 9.137], [2.702, 5.34, 8.203], [9.934, 3.32, 9.993], [10.083, 3.88, 5.821], [0.063, 2.062, 12.302], [9.359, 0.531, 8.547], [7.016, 2.098, 5.698], [4.957, 0.007, 5.799], [5.346, 5.989, 5.249], [6.513, 0.741, 8.168], [1.21, 9.049, 7.831], [5.143, 7.518, 5.859], [9.977, 2.309, 6.167], [4.732, 8.39, 10.745], [2.015, 0.918, 13.836], [7.662, 1.627, 12.307], [9.336, 6.486, 5.882], [7.905, 10.429, 8.186], [3.636, 0.941, 10.383], [2.366, 6.455, 7.076], [0.948, 1.643, 5.832], [6.242, 10.195, 11.662], [6.343, 1.302, 9.68], [7.331, 5.355, 6.946], [6.128, 1.993, 14.666], [8.602, 1.874, 5.358], [3.923, 3.568, 9.777], [1.222, 7.476, 7.621], [6.362, 3.542, 5.298], [3.753, 7.246, 6.722], [2.174, 0.802, 6.512], [3.845, 7.047, 10.907], [5.979, 4.816, 6.227], [10.334, 9.829, 8.106], [5.356, 10.391, 7.397], [4.13, 4.898, 8.824], [1.809, 9.721, 6.484], [0.808, 6.989, 12.866], [3.835, 2.464, 10.98], [3.577, 0.885, 5.691], [9.224, 0.869, 10.128], [2.27, 7.389, 10.72], [10.456, 6.88, 14.279], [8.545, 7.534, 8.077], [7.629, 5.601, 20.103], [7.745, 7.182, 16.234], [2.378, 6.72, 20.399], [9.344, 9.556, 17.753], [10.067, 7.779, 10.471], [9.38, 1.468, 20.4], [9.322, 1.938, 18.256], [7.627, 8.127, 19.91], [4.188, 6.622, 16.577], [4.128, 4.136, 21.499], [4.119, 2.88, 19.916], [5.878, 8.093, 21.862], [2.377, 1.471, 20.401], [5.952, 9.257, 17.101], [5.88, 6.719, 20.394], [4.127, 9.385, 21.497], [2.38, 5.286, 21.929], [7.567, 0.922, 16.789], [3.467, 8.776, 14.709], [0.625, 8.126, 19.913], [4.253, 8.209, 17.755], [2.462, 10.318, 15.435], [2.124, 5.616, 16.651], [5.881, 5.284, 21.923], [0.626, 2.877, 19.918], [5.753, 1.586, 18.365], [4.045, 2.522, 17.801], [5.879, 1.469, 20.399], [9.379, 2.841, 21.871], [2.375, 8.093, 21.869], [5.878, 0.033, 21.926], [2.379, 0.035, 21.927], [4.127, 0.354, 20.107], [7.627, 2.877, 19.915], [7.948, 4.209, 16.556], [7.828, 8.231, 17.902], [6.355, 5.603, 16.581], [10.03, 3.698, 15.345], [0.598, 8.341, 17.59], [2.296, 1.654, 18.371], [5.961, 6.313, 14.732], [0.628, 9.382, 21.498], [7.629, 9.381, 21.496], [9.379, 0.032, 21.927], [2.685, 4.022, 17.713], [3.818, 1.378, 16.01], [6.095, 6.856, 18.268], [7.4, 2.668, 17.771], [9.484, 7.094, 18.279], [7.629, 0.352, 20.109], [4.037, 6.872, 14.275], [7.416, 8.017, 14.393], [9.377, 8.09, 21.865], [9.654, 0.753, 16.555], [1.081, 3.388, 14.184], [7.63, 4.135, 21.496], [2.676, 9.341, 17.358], [9.377, 5.284, 21.925], [9.029, 1.877, 14.887], [0.629, 4.133, 21.502], [9.752, 5.448, 14.45], [5.877, 2.844, 21.867], [0.583, 9.839, 16.02], [0.629, 0.35, 20.108], [0.63, 5.599, 20.109], [2.377, 2.844, 21.872], [9.38, 6.718, 20.396], [4.12, 8.129, 19.913], [0.599, 2.096, 16.473], [4.127, 5.603, 20.108], [5.521, 3.904, 17.306], [2.177, 6.979, 18.207], [1.068, 3.003, 17.972], [9.315, 8.013, 14.062], [4.78, 1.82, 14.974], [0.738, 7.156, 15.793], [7.24, 10.006, 14.749], [0.385, 4.502, 17.019], [7.568, 1.3, 14.019], [6.651, 10.358, 16.202], [2.667, 2.808, 12.069]]}, "structure_after_r2SCAN": {"cell_angstrom": [10.5, 10.5, 27.0], "elements": "O O O O Si O O Si Si Si O O Si O O O O Si Si O O O O O Si Si O Si O O O O O Si Si Si O Si Si Si Si O O O O O O Si O O O O O O O O O O Si Si Si O O Si O O Si O O O Si O O O Hf O O Hf O O O Hf O O Hf O Hf Hf O O O O Hf Hf Hf O O O Hf Hf O O O O O O O Hf Hf Hf Hf O O Hf Hf O O O O Hf O O Hf Hf O Hf O Hf O O O Hf O O O O O O Hf O O O O O Al O Be O O O Al Be O", "tags": "010010111110011101101110100110101000000001110010011010100001000001101110212112121222212221121112211222222211111112221111121121121212121222221211111111111", "positions_angstrom": [[6.782, 2.084, 7.31], [7.505, 8.137, 10.442], [2.41, 1.189, 8.108], [6.141, 0.869, 5.071], [0.901, 6.966, 11.082], [6.708, 7.78, 6.339], [4.108, 6.515, 12.232], [1.521, 2.455, 13.02], [10.036, 4.882, 9.57], [6.249, 8.726, 11.29], [3.036, 5.779, 14.611], [4.824, 8.987, 5.192], [7.979, 6.825, 6.757], [5.237, 2.288, 11.789], [4.665, 6.132, 9.687], [8.672, 5.72, 9.933], [10.348, 5.186, 7.993], [2.36, 0.494, 9.526], [8.703, 7.338, 9.693], [9.706, 1.882, 7.713], [1.147, 1.234, 10.232], [6.284, 8.048, 12.765], [0.68, 5.443, 10.584], [5.014, 4.557, 7.508], [6.48, 1.342, 11.272], [10.426, 5.354, 6.377], [1.465, 5.712, 5.925], [10.297, 1.955, 10.71], [2.142, 9.443, 9.14], [2.702, 5.34, 8.203], [9.914, 3.339, 9.976], [10.083, 3.88, 5.821], [0.083, 2.139, 12.277], [9.359, 0.531, 8.547], [7.016, 2.098, 5.698], [4.957, 0.007, 5.799], [5.346, 5.989, 5.249], [6.513, 0.741, 8.168], [1.21, 9.049, 7.831], [5.143, 7.518, 5.859], [9.977, 2.309, 6.167], [4.815, 8.472, 10.603], [2.081, 1.116, 13.761], [7.736, 1.797, 12.177], [9.336, 6.486, 5.882], [7.905, 10.429, 8.186], [3.629, 0.952, 10.393], [2.366, 6.455, 7.076], [0.948, 1.643, 5.832], [6.35, 10.276, 11.637], [6.32, 1.355, 9.654], [7.331, 5.355, 6.946], [6.398, 2.296, 14.604], [8.602, 1.874, 5.358], [3.976, 3.578, 9.764], [1.222, 7.476, 7.621], [6.362, 3.542, 5.298], [3.753, 7.246, 6.722], [2.174, 0.802, 6.512], [3.941, 7.109, 10.765], [5.979, 4.816, 6.227], [10.334, 9.829, 8.106], [5.356, 10.391, 7.397], [4.13, 4.898, 8.824], [1.809, 9.721, 6.484], [0.962, 7.133, 12.715], [3.854, 2.482, 10.955], [3.577, 0.885, 5.691], [9.234, 0.87, 10.129], [2.366, 7.366, 10.537], [10.615, 7.116, 14.115], [8.545, 7.534, 8.077], [7.859, 5.875, 19.908], [7.96, 7.492, 16.066], [2.607, 6.994, 20.205], [9.613, 9.825, 17.628], [10.154, 7.805, 10.364], [9.609, 1.743, 20.206], [9.512, 2.161, 18.09], [7.857, 8.402, 19.716], [4.466, 6.856, 16.387], [4.357, 4.411, 21.305], [4.349, 3.154, 19.722], [6.107, 8.367, 21.668], [2.607, 1.746, 20.206], [6.148, 9.508, 16.911], [6.109, 6.993, 20.2], [4.356, 9.66, 21.303], [2.61, 5.56, 21.734], [7.81, 1.084, 16.64], [3.735, 8.984, 14.533], [0.854, 8.401, 19.718], [4.481, 8.438, 17.566], [2.722, 10.515, 15.272], [2.385, 5.89, 16.421], [6.11, 5.559, 21.728], [0.855, 3.152, 19.724], [5.972, 1.815, 18.172], [4.284, 2.771, 17.593], [6.108, 1.744, 20.204], [9.608, 3.116, 21.676], [2.605, 8.368, 21.674], [6.107, 0.308, 21.731], [2.608, 0.31, 21.732], [4.357, 0.629, 19.912], [7.857, 3.151, 19.72], [8.209, 4.432, 16.403], [8.058, 8.563, 17.727], [6.611, 5.841, 16.45], [10.159, 3.992, 15.245], [0.821, 8.584, 17.409], [2.536, 1.935, 18.177], [6.258, 6.42, 14.591], [0.857, 9.656, 21.303], [7.858, 9.656, 21.301], [9.608, 0.306, 21.733], [2.949, 4.286, 17.472], [4.035, 1.631, 15.788], [6.333, 7.138, 18.099], [7.621, 2.865, 17.575], [9.684, 7.366, 18.082], [7.858, 0.626, 19.914], [4.379, 7.094, 14.063], [7.611, 8.232, 14.238], [9.607, 8.365, 21.671], [9.91, 0.994, 16.379], [1.162, 3.652, 14.02], [7.859, 4.41, 21.301], [2.927, 9.608, 17.184], [9.606, 5.559, 21.73], [9.23, 2.114, 14.751], [0.858, 4.408, 21.307], [9.844, 5.724, 14.325], [6.106, 3.119, 21.672], [0.825, 10.07, 15.873], [0.858, 0.625, 19.913], [0.86, 5.874, 19.914], [2.606, 3.118, 21.678], [9.61, 6.992, 20.201], [4.349, 8.404, 19.718], [0.787, 2.386, 16.34], [4.357, 5.877, 19.913], [5.774, 4.151, 17.157], [2.435, 7.244, 18.005], [1.34, 3.31, 17.774], [9.49, 8.269, 13.843], [5.024, 2.092, 14.788], [0.941, 7.4, 15.584], [7.431, 10.23, 14.568], [0.64, 4.801, 16.843], [7.775, 1.531, 13.896], [6.852, 10.589, 16.015], [2.674, 2.93, 11.963]]}, "run_times": ["melt and quench of 2 cells with the learned potential PET-MAD, 64 runs (153 atoms): 2,022 to 5,559 s each on 4 vCPUs (AMD EPYC, Intel Xeon).", "r²SCAN relaxation, 128 runs (153 atoms): 87 to 717 s each on 16 vCPUs (AMD EPYC, Intel Xeon).", "HSE06 single point, 4 runs (153 atoms): 352 to 826 s each on 16 vCPUs (AMD EPYC, Intel Xeon)."]}